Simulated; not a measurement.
{"formula": "Li15(NH)7(NH2)", "space_group": "Pc", "property": "relaxed structure and formation energy", "method": {"name": "r²SCAN", "program": "dft", "known_error": "On compounds other than oxides and halides in our tests, it missed measured formation enthalpies by 0.06 eV per atom and volumes by 1.6% on average. Its competing phases and elements may have used any of our builds. Put on one zero, their energies agreed within 0.13 meV per atom in nine of ten, but about one magnetic run in fifty ended in another state."}, "notes": ["A learned potential took the relaxation's first steps, and DFT finished it. No distortion of lower symmetry was looked for, except any that an order of spins or orbitals brings, so the crystal may be unstable against one.", "The hull is built from a list of measured and predicted phases of these elements, in the same method. Most of those were relaxed by a learned potential and then loosely by DFT, which in a few left the potential's cell as it was.", "The formation energy leaves out zero-point energy, which matters with so much hydrogen, and in our tests those of compounds rich in N–H bonds lay 0.06 to 0.19 eV per atom below their measured enthalpies.", "A label such as Li1 counts that element's sites, in the structure's order.", "The formation energy is relative to bcc Li, N₂ molecules and H₂ molecules.", "Our list of phases has no other structure of this formula, so none was compared.", "The relaxed crystal is itself among the listed phases, one from the Materials Project.", "The gap in r²SCAN is typically 20 to 30% too narrow, by our tests."], "structure": {"cell": {"a": 7.054, "b": 10.162, "c": 7.055, "beta": 91.18}, "sites": [["Li", "2a", 0, 0.0951, 0], ["Li", "2a", 0.0524, 0.3658, 0.5038], ["Li", "2a", 0.0582, 0.1319, 0.5117], ["Li", "2a", 0.0974, 0.4043, 0.0101], ["Li", "2a", 0.3016, 0.1121, 0.7385], ["Li", "2a", 0.3041, 0.3899, 0.7199], ["Li", "2a", 0.3124, 0.3915, 0.2942], ["Li", "2a", 0.5464, 0.3901, 0.0206], ["Li", "2a", 0.5594, 0.1279, 0.496], ["Li", "2a", 0.561, 0.2535, 0.777], ["Li", "2a", 0.5685, 0.3796, 0.5019], ["Li", "2a", 0.5971, 0.0961, 0.0076], ["Li", "2a", 0.8064, 0.1162, 0.2715], ["Li", "2a", 0.8182, 0.115, 0.7308], ["Li", "2a", 0.8489, 0.3576, 0.7597], ["N", "2a", 0.0474, 0.0039, 0.7513], ["N", "2a", 0.0749, 0.494, 0.756], ["N", "2a", 0.3159, 0.2563, 0.5203], ["N", "2a", 0.3178, 0.2614, 0.9742], ["N", "2a", 0.5432, 0.4861, 0.7588], ["N", "2a", 0.57, 0.0141, 0.7499], ["N", "2a", 0.79, 0.233, 0.9763], ["N", "2a", 0.8055, 0.2437, 0.5185], ["H", "2a", 0.1535, 0.0654, 0.2515], ["H", "2a", 0.1881, 0.2377, 0.915], ["H", "2a", 0.3113, 0.2, 0.399], ["H", "2a", 0.3244, 0.1999, 0.0884], ["H", "2a", 0.4535, 0.0469, 0.2451], ["H", "2a", 0.6775, 0.4749, 0.261], ["H", "2a", 0.7926, 0.2948, 0.3928], ["H", "2a", 0.8258, 0.2956, 0.0856], ["H", "2a", 0.9527, 0.451, 0.2483]], "relaxed_in": "r²SCAN", "before_relaxation": {"source": "a calculated one from the Materials Project", "space_group": "Pc", "cell": {"a": 7.017, "b": 10.157, "c": 7.03, "beta": 91.35}, "sites": [["Li", "2a", 0, 0.0942, 0], ["Li", "2a", 0.0506, 0.3662, 0.5011], ["Li", "2a", 0.0586, 0.1326, 0.5096], ["Li", "2a", 0.1023, 0.4051, 0.0105], ["Li", "2a", 0.3003, 0.1131, 0.7398], ["Li", "2a", 0.3049, 0.3884, 0.7191], ["Li", "2a", 0.3145, 0.3939, 0.2986], ["Li", "2a", 0.5491, 0.3894, 0.0228], ["Li", "2a", 0.5577, 0.1279, 0.4941], ["Li", "2a", 0.5612, 0.2532, 0.777], ["Li", "2a", 0.5727, 0.3793, 0.5022], ["Li", "2a", 0.5953, 0.096, 0.0063], ["Li", "2a", 0.8061, 0.1165, 0.2692], ["Li", "2a", 0.8182, 0.1138, 0.729], ["Li", "2a", 0.8503, 0.3564, 0.7596], ["N", "2a", 0.0479, 0.0037, 0.7511], ["N", "2a", 0.0759, 0.4934, 0.7557], ["N", "2a", 0.316, 0.2564, 0.5191], ["N", "2a", 0.3193, 0.2609, 0.973], ["N", "2a", 0.5455, 0.485, 0.7598], ["N", "2a", 0.5697, 0.0142, 0.7486], ["N", "2a", 0.7903, 0.2323, 0.9768], ["N", "2a", 0.8059, 0.2437, 0.5171], ["H", "2a", 0.1562, 0.0647, 0.2505], ["H", "2a", 0.1864, 0.2369, 0.9184], ["H", "2a", 0.3106, 0.2016, 0.3956], ["H", "2a", 0.3289, 0.202, 0.0907], ["H", "2a", 0.4513, 0.046, 0.2418], ["H", "2a", 0.6812, 0.4765, 0.2651], ["H", "2a", 0.7913, 0.293, 0.3892], ["H", "2a", 0.8318, 0.2956, 0.0843], ["H", "2a", 0.9521, 0.4525, 0.2439]]}}, "values": {"formation_energy_eV_per_atom": -0.575, "energy_above_hull_meV_per_atom": 5, "cohesive_energy_eV_per_atom": 3.17, "band_gap_eV": 3.1, "gap_is_direct": true, "least_direct_gap_eV": 3.1, "density_g_per_cm3": 1.48, "volume_Å3_per_atom": 7.9, "magnetic_order": "none", "dimensions_of_bonding": 3, "is_polar": true, "nearest_neighbours_Å": {"N–H": 1.02, "Li–N": 1.95}, "neighbours": {"Li1 and Li4": "3 N at 2.01 to 2.15 Å [LiN₃, with angles of 104 to 122°; more N from 2.79 Å]", "Li2 and Li3": "4 N at 2.12 to 2.30 Å [LiN₄ tetrahedron, angles 102 to 118°]", "Li5, Li9 and Li11": "4 N at 2.10 to 2.26 Å [LiN₄ tetrahedron, angles 94 to 121°]", "Li6": "4 N (1 at 1.95, 2 at 1.96 and 1 at 2.22 Å) [LiN₄ tetrahedron, uneven bonds, angles 99 to 121°]", "Li7": "4 N (3 at 2.05 to 2.10 and 1 at 2.62 Å) [LiN₄ tetrahedron, uneven bonds, angles 100 to 119°]", "Li8": "4 N (1 at 2.09, 2 at 2.10 and 1 at 2.37 Å) and 2 Li at 2.21 and 2.35 Å [LiN₄, with angles of 97 to 122°]", "Li10": "6 N at 2.13 to 2.54 Å and 8 Li at 2.21 to 2.36 Å [LiN₆ octahedron, uneven bonds, angles 83 to 100°]", "Li12": "3 N (1 at 1.96, 1 at 2.01 and 1 at 2.06 Å) [LiN₃, with angles of 104, 121 and 124°; 1 more N at 2.60 Å]", "Li13": "4 N at 2.10 to 2.40 Å and 5 Li at 2.36 to 2.43 Å [LiN₄ tetrahedron, uneven bonds, angles 103 to 115°]", "Li14": "4 N at 1.97 to 2.12 Å [LiN₄ tetrahedron, angles 98 to 117°]", "Li15": "4 N (3 at 2.03 to 2.11 and 1 at 2.52 Å) [LiN₄ tetrahedron, uneven bonds, angles 98 to 126°]", "N1, N2 and N7": "1 H at 1.03 Å and 7 Li at 1.95 to 2.40 Å", "N3, N5 and N6": "1 H at 1.03 Å and 8 Li at 1.96 to 2.52 Å", "N4": "2 H at 1.02 and 1.03 Å (102° apart) and 7 Li (5 at 2.10 to 2.25 and 2 at 2.60 to 2.62 Å)", "N8": "1 H at 1.03 Å and 8 Li (7 at 1.99 to 2.17 and 1 at 2.54 Å)", "H1, H2, H3, H4, H5, H6, H7 and H9": "1 N at 1.02 to 1.03 Å, facing 1 N at 2.81 to 2.99 Å (N–H···N 132 to 151°, beyond van der Waals contact)", "H8": "1 N at 1.03 Å, facing 1 N at 3.00 Å (N–H···N 151°, beyond van der Waals contact)"}, "lowest_mixture_of_other_formulas": [{"formula": "Li2NH", "space_group": "Pnma", "share_of_atoms": 0.875, "formation_energy_eV_per_atom": -0.582, "structure_is_from": "the Materials Project"}, {"formula": "LiNH2", "space_group": "I-4", "share_of_atoms": 0.125, "formation_energy_eV_per_atom": -0.563, "structure_is_from": "the Materials Project"}], "energy_above_that_mixture_meV_per_atom": 5}, "notes_on_the_results": {"notes": ["Through its 3 to 6 N, each Li shares faces with 0 to 7 Li, edges with 1 to 6 Li, and corners with 10 to 16 Li (Li–N–Li 75 to 176°).", "No moments survive from a start with parallel spins.", "The band gap is direct, at Γ."]}, "run_times": {"relaxation_and_ground_state": ["The learned potential PET-MAD, first guess at the structure, which DFT may not use (64 atoms): 26 s on 4 vCPUs (AMD EPYC).", "r²SCAN single point (64 atoms, 24 k-points, spin-polarised): 3 s on one H100 GPU.", "r²SCAN single point (64 atoms, 72 k-points): 26 s on 16 vCPUs (Intel Xeon).", "r²SCAN relaxation (64 atoms, 24 k-points, 6 steps): 11 s on 16 vCPUs (AMD EPYC).", "r²SCAN single point with band energies (64 atoms, 24 k-points, bands at 57 k-points): 98 s on 4 vCPUs (Intel Xeon).", "r²SCAN single point with band energies (64 atoms, 24 k-points, bands at 22 k-points): 17 s on 16 vCPUs (Intel Xeon).", "Together these used 23 vCPU-minutes and 3 s of an H100."]}}